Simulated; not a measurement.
{"formula": "Ti4Au3Al2", "space_group": "C2/m", "property": "electric field gradients and quadrupole couplings", "method": {"name": "r²SCAN", "program": "dft", "known_error": "These runs use the DFT code's usual PAW data, as the ground state did."}, "notes": ["The gradients are for atoms at rest. Vzz is the tensor's principal value of largest size. A coupling is the size of eQVzz/h, for the isotope's tabulated quadrupole moment Q (Stone, IAEA, INDC(NDS)-0833, 2021). A site's number counts its element's sites in the structure's order.", "Spin–orbit coupling is left out, which can move the gradients at and beside Au. In our tests it moved some heavy elements' by next to nothing, and Bi's in Bi₂Se₃ by over half.", "The gradients are those of the magnetic state, whose order, uneven filling of the orbitals or slight distortion can give a site a gradient or an asymmetry that the structure's symmetry forbids. Where it makes a site's atoms differ, the largest is given. An NQR line leaves out the hyperfine field of that order, which would split it.", "The remaining notes are on the crystal's structure and ground state.", "r²SCAN can give a metal moments that are too large, or that the real one lacks, and can choose the wrong order."], "caution": "Some of these results are doubtful; see the notes after them.", "structure": {"cell": {"a": 9.96, "b": 4.404, "c": 6.99, "beta": 103.53}, "sites": [["Ti", "4i", 0.1117, 0, 0.6682], ["Ti", "4i", 0.3339, 0, 0.9983], ["Au", "2a", 0, 0, 0], ["Au", "4i", 0.4132, 0, 0.6266], ["Al", "4i", 0.2054, 0, 0.3022]], "relaxed_in": "r²SCAN", "starting_structure": "a calculated one from the Alexandria database"}, "values": {"sites": {"Ti1": {"Vzz_1e21_V_per_m2": -4.86, "asymmetry": 0.11, "isotope": "49Ti", "quadrupole_coupling_size_MHz": 29.0, "highest_NQR_line_MHz": 6.22}, "Ti2": {"Vzz_1e21_V_per_m2": -2.29, "asymmetry": 0.41, "isotope": "49Ti", "quadrupole_coupling_size_MHz": 13.6, "highest_NQR_line_MHz": 2.87}, "Au1": {"Vzz_1e21_V_per_m2": -22.5, "asymmetry": 0.16, "Vzz_axis": "at 67° to its shortest bond (to Al)", "isotope": "197Au", "quadrupole_coupling_size_MHz": 298, "highest_NQR_line_MHz": 149}, "Au2": {"Vzz_1e21_V_per_m2": 10.4, "asymmetry": 0.24, "Vzz_axis": "at 90° to its shortest bond (to Al)", "isotope": "197Au", "quadrupole_coupling_size_MHz": 138, "highest_NQR_line_MHz": 69.7}, "Al": {"Vzz_1e21_V_per_m2": 1.77, "asymmetry": 0.4, "isotope": "27Al", "quadrupole_coupling_size_MHz": 6.29, "highest_NQR_line_MHz": 1.83}}}, "ground_state": {"method": "r²SCAN", "program": "dft", "energy_above_hull_meV_per_atom": 87, "magnetic_order": "antiferromagnetic"}, "notes_on_the_results": {"notes": ["By Löwdin's projections in the DFT code, Au1's d orbitals hold 9.54 electrons, and dxy + dx²−y² − (dxz + dyz)/2 − dz² is +0.04, with z along the axis of Vzz; Au2's d orbitals hold 9.55 electrons, and dxy + dx²−y² − (dxz + dyz)/2 − dz² is −0.03, with z along the axis of Vzz. These counts move charge from anions to cations, so they compare only between sites with like neighbours, and to about 0.03 electron. A positive imbalance makes Vzz more positive, but uneven p orbitals, which aren't counted, often outweigh it.", "The gradient at Au1 and Au2 is less sure than the known error says. Those of linear gold(I) were 11 to 38% too small, and those of square-planar gold(III) up to 1.9 mm/s off, most of all where the measured one is near zero.", "At Ti1, Ti2 and Al, a coarser mesh of k-points may change the gradient by up to a quarter, or by 0.04 × 10²¹ V/m² where it is small."]}, "run_times": {"this_property": ["r²SCAN single point with electric field gradients (18 atoms, 630 k-points, spin-polarised): 2.5 min on 16 vCPUs (Intel Xeon).", "r²SCAN single point with electric field gradients on a coarser k-mesh as a check (18 atoms, 288 k-points, spin-polarised): 2.0 min on 16 vCPUs (Intel Xeon).", "r²SCAN single point (18 atoms, 360 k-points, spin-polarised): 3.1 min on 16 vCPUs (Intel Xeon).", "Together these used 2.0 vCPU-hours."]}}